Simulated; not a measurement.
{"formula": "Hg2PBrCl", "space_group": "C2/m", "property": "point defect", "of": {"defect": "F on Cl's site"}, "method": {"name": "r²SCAN+rVV10 supercell at one k-point, searched from several starting structures in PBEsol, corrected for its size, and set against HSE06's band edges", "program": "VASP 6.6.1, with our DFT code for the band edges and the permittivity, and pydefect 0.10.1 for the correction"}, "notes": ["Charges from +2 to −2 were calculated, in a supercell of 50 atoms whose images lie 11.2 Å apart. There, at one mean-value k-point, away from Γ, VASP relaxed 17 defect structures with PBEsol, and then, with r²SCAN+rVV10, the best at each charge that the defect held. A relaxation stops, often at its first step in the second functional, once it is predicted to gain under 4 meV more in the first or 8 meV in the second, and that gain is counted. One that runs out of steps may have up to 50 meV left. The size correction (after Kumagai and Oba) uses a static permittivity of 17 to 27 by axis.", "The remaining notes are on the crystal's structure and ground state.", "The gap in r²SCAN+rVV10 is typically 20 to 30% too narrow, by our tests."], "caution": "Some of these results are doubtful; see the notes after them.", "values": {"host_band_gap_eV": 2.13, "stable_charges": [0, -2], "transition_levels": [{"charges": "0/-2", "above_valence_band_eV": 1.98, "below_conduction_band_eV": 0.15}], "formation_energy_with_fermi_level_at_valence_band_top_eV": {"0": 1.05, "-1": 3.72, "-2": 5.02}, "formation_energy_with_fermi_level_in_mid_gap_eV": 1.05, "growth_for_these_energies": {"chemical_potentials_from_elements_at_0_K_eV": {"F": -3.38, "Cl": -1.22}, "in_equilibrium_with": ["solid Hg₇P₄Br₆ from the Materials Project", "solid Hg₂PCl₂ from the Materials Project", "solid HgBr from the Materials Project", "solid PF₅ from the Materials Project"]}}, "structure": {"cell": {"a": 8.857, "b": 8.064, "c": 7.735, "beta": 117.53}, "sites": [["Hg", "4e", 0.25, 0.25, 0], ["Hg", "4i", 0.2227, 0, 0.4266], ["P", "4i", 0.139, 0, 0.081], ["Br", "4h", 0, 0.2293, 0.5], ["Cl", "4i", 0.391, 0, 0.7826]], "relaxed_in": "r²SCAN+rVV10", "starting_structure": "a calculated one, made by putting other elements into a structure from the Materials Project or the Crystallography Open Database and relaxing it with the learned potential PET-OMat"}, "ground_state": {"method": "r²SCAN+rVV10", "program": "our DFT code", "energy_above_hull_meV_per_atom": 0, "magnetic_order": "none"}, "notes_on_the_results": {"notes": ["Aligned by the mean electrostatic potential, HSE06's valence-band top lies 0.33 eV below r²SCAN+rVV10's, and its conduction-band bottom 0.25 eV above r²SCAN+rVV10's, whose gap is 1.55 eV with the supercell's settings. These values leave out spin–orbit coupling, which narrows the ground state's gap by 0.04 eV. Unless it is said below, a deep level stays put while those edges move, so its depth changes by that edge's shift.", "The level (0/−2) takes more than one electron at once (negative U), and there the charge −1 lies 0.69 eV higher.", "At a charge of 0, it has 1 Hg at 2.19 Å, where Cl had 1 Hg at 2.45 Å, and lies 0.5 Å off the site. At a charge of −2, it has 3 Hg at 2.44 to 2.48 Å and 1 P at 2.77 Å, where Cl had 1 Hg at 2.45 Å, and lies 1.6 Å off the site, and one Hg atom has moved 2.4 Å towards the defect's site.", "By these energies the crystal can't form from Br₂ and Cl₂ at 1000 K and 1 bar (−1.08 eV for Br and −1.20 eV for Cl), so the growth that needs the least of those gases is taken, whether or not it is the best.", "That near the conduction-band bottom, and at so high a charge, (0/−2) may not lie in the gap at all, given the error of the correction for the cell's size.", "The level (0/−2) lies inside r²SCAN's own conduction band, and would leave the gap if it moved with that edge to HSE06's. An electron that might trap itself beside it wasn't sought. Only the nearest neighbours are listed, so longer bonds may be left out."], "on_the_method": {"known_error": "This sort of defect wasn't checked systematically, but donors' levels deeper than 0.1 eV were 0.4 eV from measured ones on average, and anion vacancies' 0.6 eV; formation energies were 0.5 eV off for Schottky and Frenkel pairs, nearly all in halides, and a like calculation of neutral oxygen vacancies was 0.8 eV off."}}, "run_times": {"this_property": ["Our DFT code, r²SCAN single point, 2 runs (10 atoms): 13 s (45 k-points) and 25 s (175 k-points) on 4 vCPUs (Intel Xeon).", "Our DFT code, r²SCAN single point with band energies (10 atoms, 45 k-points, bands at 104 k-points): 10 s on 16 vCPUs (Intel Xeon).", "Our DFT code, r²SCAN single point with band energies, 3 runs (10 atoms): from 11 s (45 k-points, bands at 11 k-points) to 18 s (45 k-points, bands at 31 k-points) on 4 vCPUs (Intel Xeon), summing to 44 s.", "Our DFT code, HSE06 single point with band energies (10 atoms, 45 k-points, bands at 6 k-points): 82 s on 16 vCPUs (Intel Xeon).", "Our DFT code, r²SCAN DFPT Γ-point phonons, permittivity and Born charges with their ground state (10 atoms, 60 k-points, further k-points of its own for the field's response): 1.7 min on 16 vCPUs (Intel Xeon).", "Our DFT code, r²SCAN DFPT Γ-point phonons with their ground state (10 atoms, 245 k-points): 94 s on 16 vCPUs (Intel Xeon).", "pydefect, finite-size charge corrections, 17 runs: 2 to 3 s each on 4 vCPUs (AMD EPYC), summing to 42 s.", "Its runs, timed or not, include those on the perfect crystal, and any on an element, but not those behind its hull of competing phases."]}}